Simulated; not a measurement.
{"formula": "Pd7InSi2", "space_group": "I4/mmm", "property": "optical response and colour of a metal", "method": {"name": "r²SCAN", "program": "dft", "known_error": "In our tests on 21 metals, its reflectance near 633 nm missed the measured one by 4 percentage points in the median, but by 19 to 28 in copper, TiN and AuAl₂, and in an earlier test by 38 in VN."}, "notes": ["The spectrum is that of independent particles, without local fields or spin–orbit coupling. The free electrons' damping isn't calculated, but taken as 0.1 eV. The transitions between bands are smeared by 0.1 eV, and their lifetimes, which would smooth peaks and dips, are left out.", "A reflectance is a flat surface's at normal incidence, and the colour is that of its mirror reflection in daylight. They and ε are means over polarisations. The film is free-standing and has that mean ε, and the sunlight is AM1.5G. The sphere is far smaller than the wavelength, and a value for a range is a mean over photon energy.", "The lowest plasmon is taken as the first energy at which ε₁ rises through zero with an ε₂ under 2, or under 5 if that zero is sharp."], "structure": {"cell": {"a": 3.981, "c": 19.609}, "sites": [["Pd", "2a", 0, 0, 0], ["Pd", "4d", 0, 0.5, 0.25], ["Pd", "8g", 0, 0.5, 0.1055], ["In", "2b", 0, 0, 0.5], ["Si", "4e", 0, 0, 0.1744]], "relaxed_in": "r²SCAN", "starting_structure": "a calculated one from the Alexandria database"}, "values": {"unscreened_plasma_energy_of_free_electrons_eV": 4.86, "least_unscreened_plasma_energy_over_polarisations_eV": 4.68, "polarisation_of_plasmon_and_onset": "none, as they are those of the mean ε", "lowest_plasmon_eV": null, "interband_onset_eV": null, "reflectance_percent": {"450 nm": 54, "550 nm": 58, "633 nm": 60, "650 nm": 61}, "permittivity_at_633_nm": {"ε1": -6.5, "ε2": 19}, "interband_ε2": {"0.5 eV": 100, "0.75 eV": 43, "1 eV": 26, "1.25 eV": 26, "1.5 eV": 27, "2 eV": 18, "3 eV": 10, "5 eV": 5.7}, "plasmonic_quality_−ε1/ε2_at_633_nm": 0.35, "colour_CIELAB": {"L*": 81, "a*": 0, "b*": 4, "C*": 4}, "sunlight_absorbed_by_an_opaque_piece_percent": 37, "daylight_through_a_10_nm_film_percent": 26, "width_of_hyperbolic_range_eV": 0.0, "absorption_of_a_small_sphere_in_water_um2_per_um3": {"400 to 700 nm": 19, "700 to 1350 nm": 5.2}, "mean_interband_ε2_from_800_to_2500_nm": 38}, "ground_state": {"method": "r²SCAN", "program": "dft", "energy_above_hull_meV_per_atom": 1, "magnetic_order": "none"}, "notes_on_the_results": {"notes": ["The free electrons' plasma energy is 4.86 eV (4.7 across c and 5.2 along c). The mean ε₁ first rises through zero at 6.74 eV, but with an ε₂ of 3.8 that is too damped to count as a plasmon. With such a loss a zero counts only if its width is under a fifth of its energy, and this one's width is 4.29 eV. The mean ε has no plasmon up to 24 eV.", "Up to 8 eV, the mean ε₂ of the transitions between bands has a local peak of 109 at 0.4 eV. It is already over 1 at 0.3 eV, the lowest energy that is looked at, so no onset is given.", "At 633 nm, depending on the polarisation, it reflects 63% across c and 56% along c, a contrast of 7 points.", "The absorption of a small sphere of it in water has no strong, clear peak between 0.5 and 5 eV, but rises to 76 μm² per μm³ by 5 eV. The sphere's plasmon needs ε₁ near −3.5 and a small ε₂.", "From 6.98 eV to 7.74 eV, ε₁ is negative for one polarisation and positive for another, and that is the widest of several such stretches. But to count as hyperbolic it has to be larger in size than ε₂ in both, and no such range is 0.05 eV wide. Within that stretch it comes nearest at 7.36 eV, where ε is 0.50 + 3.5i across c and −0.49 + 3.9i along c."]}, "run_times": {"this_property": ["r²SCAN single point with independent-particle optics (10 atoms, 512 k-points, 158 bands, k·p interpolation between the k-points): 2.2 min on 4 vCPUs (AMD EPYC)."]}}